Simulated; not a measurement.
{"formula": "AgZnF5", "space_group": "P-1", "property": "Bader charges", "method": {"name": "r²SCAN, with Bader's analysis of the density", "program": "our DFT code", "known_error": "In our tests on over 100 crystals, our DFT code's and VASP's mean charges of an element differed by 0.01 e in the median, and by about 0.3 e at most, in perchlorates, where our DFT code's match a calculation with all the electrons."}, "notes": ["Sites are numbered by element in the order of the structure's list, and are given only where an element's atoms differ by 0.05 e or more.", "A Bader charge is not an oxidation state: in a salt it's usually smaller, and in an alloy it also counts how the atoms share the space.", "Our own script averages the atoms' charges, and gives any maximum of the density on a bond between two like atoms of a non-metal or metalloid to those atoms."], "caution": "The crystal's structure or ground state is in some doubt; see the notes after the results.", "structure": {"cell": {"a": 4.938, "b": 5.508, "c": 7.751, "alpha": 106.12, "beta": 96.92, "gamma": 106.18}, "sites": [["Ag", "1a", 0, 0, 0], ["Ag", "1g", 0, 0.5, 0.5], ["Zn", "2i", 0.4619, 0.2866, 0.7805], ["F", "2i", 0.1411, 0.9766, 0.7017], ["F", "2i", 0.2227, 0.5086, 0.7252], ["F", "2i", 0.307, 0.9038, 0.1156], ["F", "2i", 0.2788, 0.3635, 0.0364], ["F", "2i", 0.3525, 0.6646, 0.4246]], "relaxed_in": "r²SCAN", "starting_structure": "a calculated one from the Materials Project"}, "values": {"mean_charges_e": {"Ag": 1.56, "Zn": 1.59, "F": -0.63}, "charges_of_unlike_sites_e": {"F1": -0.72, "F2": -0.58, "F3": -0.59, "F4": -0.64, "F5": -0.61}, "mean_basin_volumes_Å3": {"Ag": 13.9, "Zn": 8.7, "F": 14.3}}, "ground_state": {"method": "r²SCAN", "program": "our DFT code", "energy_above_hull_meV_per_atom": 67, "magnetic_order": "none"}, "notes_on_the_results": {"notes": ["The remaining notes are on the crystal's structure and ground state.", "The crystal's relaxation moved far from the starting structure.", "In r²SCAN, a gap as narrow as this crystal's is often half the real one, or less."]}, "run_times": {"this_property": ["Our DFT code, r²SCAN single point with Bader charges (14 atoms, 216 k-points): 13 s on 16 vCPUs (AMD EPYC)."]}}